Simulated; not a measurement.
{"formula": "AgPtTeO6", "space_group": "C2/c", "property": "dielectric response", "method": {"name": "PBEsol+U (U = 5 eV on Ag) perturbation theory, at 0 K", "program": "dft", "known_error": "In our tests of PBEsol on magnetic insulators, nearly all with a U, the electronic permittivity was typically 17% above the measured one (17 crystals, whose mean errors ran from 5 to 40%), and the static one typically 15% off, mostly too high, and at worst by about 43% (19, many measured at room temperature), but no tested crystal had a moment on a 4d or 5d metal."}, "notes": ["The values leave out spin–orbit coupling.", "The remaining notes are on the crystal's structure and ground state.", "r²SCAN can choose the wrong magnetic order, or give one to a crystal that really has none."], "caution": "The crystal's structure or ground state is in some doubt; see the notes after the results.", "values": {"static_permittivity": null, "electronic_permittivity": null, "ionic_permittivity": null, "refractive_index": null, "principal_refractive_indices": null, "birefringence": null, "reflectance_below_the_gap": null, "electronic_polarisability_Å3_per_formula_unit": null, "static_permittivity_tensor": null, "electronic_permittivity_tensor": null, "born_charges_e": null, "infrared_active_frequencies_cm-1": null, "permittivity_that_each_adds": null, "other_optical_frequencies_cm-1": null, "highest_polar_longitudinal_frequency_cm-1": null}, "structure": {"cell": {"a": 5.298, "b": 8.891, "c": 9.653, "beta": 95.99}, "sites": [["Ag", "4a", 0, 0, 0], ["Pt", "4e", 0, 0.3301, 0.25], ["Te", "4e", 0, 0.6638, 0.25], ["O", "8f", 0.118, 0.4991, 0.6407], ["O", "8f", 0.1608, 0.1855, 0.6392], ["O", "8f", 0.1728, 0.1797, 0.1353]], "relaxed_in": "r²SCAN", "starting_structure": "a calculated one from the Alexandria database"}, "ground_state": {"method": "r²SCAN", "program": "dft", "energy_above_hull_meV_per_atom": 0, "magnetic_order": "antiferromagnetic"}, "notes_on_the_results": {"notes": ["No permittivity is given. In r²SCAN the gap is under 0.3 eV, so the crystal was relaxed again in PBEsol+U, with a U of 5 eV on Ag. These results are for that crystal, and the structure that is given is the one from which it began. The new cell is 4.0% larger, with the space group P-31c. Any axes, sites and symmetries in these results are that group's. In PBEsol+U the crystal has no gap, so it screens a steady field completely.", "The remaining notes are on the crystal's structure and ground state.", "The crystal's relaxation began in space group P-31c with 18 atoms in the primitive cell, and didn't keep that symmetry.", "Without a U, the gap in r²SCAN of a compound with moments on an open d shell can be several times too narrow."]}, "run_times": {"this_property": ["PBEsol+U single point, 2 runs (18 atoms, 42 k-points, spin-polarised): 17 to 23 s each on 4 vCPUs (AMD EPYC).", "PBEsol+U search for the lowest filling of the orbitals (18 atoms, 12 k-points, spin-polarised, light settings): 24 s on 4 vCPUs (AMD EPYC).", "PBEsol+U relaxation, 4 runs (18 atoms): from 16 s (360 k-points, 2 steps) to 57 s (180 k-points, spin-polarised, 9 steps) on 16 vCPUs (AMD EPYC), summing to 2.5 min.", "PBEsol+U single point with band energies (18 atoms, 360 k-points, bands at 268 k-points): 22 s on 16 vCPUs (AMD EPYC).", "Together these used 49 vCPU-minutes."]}}